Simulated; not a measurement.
{"material": "amorphous Si₈₉N₁₁ at 2.247 g/cm³", "nominal_atomic_percent": {"N": 11.0, "Si": 89.0}, "how_its_cells_were_made": "Learned potentials (NEPs) cooled 6 melts of about 100 atoms (starting temperature 2500 to 3100 K) at 4.4 to 21 K/ps, at the stated density. Of several coolings of each, the amorphous one of lowest energy was annealed by the learned potential PET-MAD. The amorphous ones were 4 from NEP89 and 2 from the NEP fitted to PBEsol. VASP, in r²SCAN+rVV10 without spin, then relaxed each glass's atoms at 0 K. Springs hindered gas molecules from forming while it was hot. The density is an input. So fast a quench leaves far more dangling bonds than a real film has, and the composition may really crystallise or unmix.", "cell": "Number 3 of 6. One cell's values scatter about the glass's.", "atoms_in_the_cell": {"N": 12, "Si": 91}, "structure": {"method": "A learned potential's quench, last relaxed in r²SCAN+rVV10 by our DFT code.", "cubic_cell_side_angstrom": 12.626, "positions_angstrom": {"N": [[0.51, 1.37, 2.62], [2.91, 12.62, 2.86], [5.96, 3.16, 2.0], [1.04, 12.21, 4.93], [9.08, 1.21, 4.98], [12.33, 1.84, 8.97], [10.17, 0.55, 7.64], [6.34, 5.79, 1.04], [4.09, 4.57, 0.28], [2.77, 6.63, 5.74], [3.08, 2.77, 2.26], [11.12, 12.04, 3.74]], "Si": [[8.43, 8.59, 8.75], [11.71, 0.27, 8.4], [9.58, 6.75, 4.19], [8.46, 0.61, 1.93], [2.48, 4.67, 12.19], [7.12, 4.48, 1.87], [9.03, 4.22, 0.5], [6.0, 10.31, 4.13], [4.46, 1.58, 11.89], [10.13, 6.09, 6.33], [4.67, 12.59, 2.92], [2.16, 9.21, 3.82], [3.18, 8.39, 5.82], [9.41, 12.45, 3.96], [8.32, 1.37, 10.66], [6.46, 1.62, 2.74], [5.84, 6.81, 4.12], [4.51, 2.92, 9.89], [11.25, 10.32, 3.1], [5.89, 0.63, 6.47], [2.94, 4.77, 9.88], [4.56, 2.19, 7.62], [6.34, 0.19, 11.46], [7.2, 3.86, 5.75], [2.56, 8.42, 1.6], [4.6, 11.87, 5.15], [11.95, 2.68, 10.47], [12.23, 2.27, 5.67], [5.88, 5.82, 8.27], [3.95, 6.9, 9.39], [1.47, 11.53, 11.18], [2.28, 0.82, 12.32], [7.35, 1.7, 4.94], [11.72, 11.95, 10.65], [5.62, 8.6, 5.66], [5.05, 4.3, 6.58], [0.69, 4.14, 4.76], [1.04, 12.12, 6.71], [10.12, 2.15, 1.03], [0.85, 2.45, 7.82], [0.33, 4.91, 2.49], [6.89, 11.79, 7.93], [7.36, 11.66, 0.59], [2.57, 4.03, 3.42], [10.69, 8.6, 9.7], [2.46, 11.56, 4.18], [1.96, 10.02, 7.54], [10.04, 1.79, 6.34], [9.34, 4.67, 9.03], [8.57, 3.12, 7.47], [6.29, 7.37, 1.81], [1.2, 5.96, 6.21], [5.56, 11.24, 9.81], [10.06, 6.47, 0.66], [8.31, 9.84, 12.16], [4.44, 3.09, 1.13], [7.67, 5.37, 4.01], [11.56, 4.88, 9.73], [5.59, 10.73, 1.82], [1.0, 4.89, 8.43], [6.79, 9.19, 10.45], [5.04, 7.78, 11.32], [0.98, 2.78, 12.18], [2.14, 1.23, 2.01], [8.23, 10.52, 4.74], [9.27, 9.0, 3.34], [0.08, 8.64, 8.25], [11.73, 9.63, 0.88], [10.51, 1.2, 11.55], [8.27, 3.72, 10.91], [2.63, 0.86, 7.84], [11.41, 6.75, 2.69], [8.27, 6.44, 7.91], [1.57, 7.21, 9.41], [3.92, 5.55, 4.87], [12.05, 7.55, 6.24], [1.22, 9.62, 0.01], [11.16, 6.76, 11.13], [8.45, 8.23, 1.28], [12.48, 0.53, 4.06], [3.04, 11.46, 9.26], [12.51, 8.56, 4.07], [6.16, 4.51, 10.28], [10.55, 10.11, 11.5], [8.56, 0.82, 8.39], [4.7, 8.78, 0.81], [7.52, 9.76, 6.88], [0.68, 7.53, 11.63], [12.36, 2.66, 1.65], [1.52, 6.37, 0.85], [5.36, 5.6, 12.25]]}}, "density": {"method": "It's an input.", "g_per_cm3": 2.25}, "pressure": {"method": "The static pressure at that density, in r²SCAN+rVV10 by our DFT code.", "known_error": "It was within 1.5 GPa of VASP's in 19 films. It depends on the quench, and isn't a prediction of a deposited film's stress.", "gpa": -3.1}, "thermal_conductivity": {"method": "Calculated by the harmonic theory of Allen and Feldman, in r²SCAN+rVV10 without spin, by our plane-wave PAW DFT code. That relaxed the cell's atoms again at its volume, to 0.003 eV/Å, and found its force constants by perturbation theory, at 500 eV and the k-point (¼, ¼, ¼). They were interpolated to 4×4×4 wavevectors. The long-ranged forces of the Born charges are left out in this cell, where the filled and empty levels at that k-point, which may be a defect's, lie within 0.5 eV, and the levels there are smeared by 0.05 eV. A mode's diffusivity sums its couplings to the others by the heat flux, and we gave that sum's delta function a Gaussian's standard deviation of 1.1 meV, which is four spacings of the lower half of the modes. The modes have Bose–Einstein statistics, and the structure is frozen at every temperature. Anharmonicity, the long free paths of sound waves, any electrons' heat and a film's interfaces are left out.", "known_error": "It failed its check, and can read far too low. For 17 films of silicon nitride, silicon and carbon at room temperature, it gave a median 0.7 of the measured value, and 0.4 to 1.0 for eight in ten. It told them apart no better than one constant does. Hydrogenated silicon came out at a third of the measured value, and a bulk diamond-like carbon at under a tenth. Three carbon films read 0.8 to 1.5 at room temperature, and 0.4 to 0.9 at 100 K.", "cautions": ["Some of these results are doubtful; see the notes after them."], "at_300_k_w_per_m_k": 0.767, "along_x_y_and_z_at_300_k_w_per_m_k": [0.837, 0.718, 0.746], "by_temperature_w_per_m_k": {"100 K": 0.456, "150 K": 0.603, "200 K": 0.687, "250 K": 0.736, "300 K": 0.767, "400 K": 0.801, "500 K": 0.818, "600 K": 0.828}, "notes_on_the_results": {"cautions": ["In this cell, halving or doubling the Gaussian changes the value at 300 K by 13%.", "In this cell, halving or doubling the Gaussian changes the value at 100 K by 21%."]}}, "run_times": ["r²SCAN+rVV10 relaxation, perturbation theory and Allen–Feldman sums in our DFT code (103 atoms): 1,669 s on 16 vCPUs (AMD EPYC)."]}